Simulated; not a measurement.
{"formula": "CaMg4Pd5", "space_group": "P4/mmm", "property": "orbital make-up of the electronic states", "method": {"name": "r²SCAN, with Löwdin's projections of the states", "program": "our DFT code", "known_error": "In our tests on 61 crystals, our DFT code and VASP agreed within 0.05 eV on a centre and 1 point on a share nine times in ten, but another choice of orbitals often changes a share by 10 to 60% of itself, and typically moves a centre by 0.1 eV, or by 0.3 for an early metal's d and 0.7 for a metal's p."}, "notes": ["Our DFT code projects the states on free atoms' orbitals, made orthogonal by Löwdin's method, and our own script averages over energy, so counts and shares are approximate.", "A shell's centre is the mean energy of the middle 80% of its filled states, over all its element's atoms, and its marks are the means around their 10% and 90% points. Its count includes its share of the bonds, so a formally empty shell has one too.", "Energies are from the Fermi level, and states are counted down to −12 eV. A shell may have gaps between its marks, so its centre is a mean and needn't be a level. Weight in a distant band can pull a mark far out, and the centre too.", "Densities of states are of both spins, and are converged to about 5%, except beside narrow peaks and in dips. Those at the Fermi level are averaged over about 0.1 eV, so beside a steep edge they take in its tail.", "The empty d shell of Ca is projected on for the shares, and not for the counts.", "The d shell of Ca is wide enough to take in part of the neighbours' states, so its weight at the Fermi level can be too high."], "caution": "Some of these results are doubtful; see the notes after them.", "values": {"filled_shells": {"Pd 4d": {"electrons_per_atom": 9.7, "centre_eV": -3.11, "lower_mark_eV": -4.2, "upper_mark_eV": -2.1}}, "states_at_the_fermi_level_per_eV_per_atom": 0.38, "mean_states_per_eV_per_atom_in_ranges_from_the_fermi_level": {"−1.5 to 0 eV": 0.28, "−0.3 to 0 eV": 0.36, "0 to 0.3 eV": 0.36, "0 to 1.5 eV": 0.35}, "shares_at_the_fermi_level_percent": {"Pd 4d": 23, "Ca 3d": 10, "the rest": 67}, "states_at_the_fermi_level_per_eV_per_atom_of_its_element": {"Ca 3d": 0.37, "Pd 4d": 0.17}}, "structure": {"cell": {"a": 3.172, "c": 16.667}, "sites": [["Ca", "1a", 0, 0, 0], ["Mg", "2g", 0, 0, 0.2151], ["Mg", "2g", 0, 0, 0.4054], ["Pd", "1d", 0.5, 0.5, 0.5], ["Pd", "2h", 0.5, 0.5, 0.1231], ["Pd", "2h", 0.5, 0.5, 0.312]], "relaxed_in": "r²SCAN", "starting_structure": "a calculated one from the Alexandria database"}, "ground_state": {"method": "r²SCAN", "program": "our DFT code", "energy_above_hull_meV_per_atom": 26, "magnetic_order": "none"}, "notes_on_the_results": {"notes": ["Within 1.5 eV of the Fermi level the density of states, per eV and atom and averaged over about 0.1 eV, is highest (0.43) at the lower end of that range. Within 1.5 eV of the Fermi level it is lowest (0.21) at −0.95 eV.", "The rest of the states lies in shells that aren't named, such as most elements' outer s, or in no orbital, as between the atoms. At the Fermi level it is so large that the named shells are a poor description. Most metals' empty p shells aren't projected on, so their neighbours' counts and shares take in part of that weight."]}, "run_times": {"this_property": ["Our DFT code, r²SCAN single point with density of states, 2 runs (10 atoms, 363 k-points, 1,764-point k-mesh for the density of states): 14 to 18 s each on 16 vCPUs (AMD EPYC).", "Of these, the runs added for the analysis of the shells (methods run: r²SCAN) used 4.8 vCPU-minutes.", "Of these, the runs added for the analysis of the Fermi level (methods run: r²SCAN) used 3.7 vCPU-minutes.", "A calculation may also rest on runs that weren't added for it."]}}